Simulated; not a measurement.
{"material": "amorphous Al₈₈Si₁₂ oxynitride with 16% N", "family": "amorphous high-κ oxides", "design": {"base": "Al", "second": "Si", "second_percent": 12, "third": null, "third_percent": 0, "fourth": null, "fourth_percent": 0, "nitrogen": 16}, "nominal_atomic_percent": {"Al": 36.0, "N": 9.45, "O": 49.64, "Si": 4.91}, "method": "One cell of this glass, which learned potentials quenched from the melt and DFT then relaxed. One cell's values scatter about the glass's. Springs kept the hot anions from pairing. So fast a quench leaves more disorder than a real glass has, and the composition may really crystallise or unmix. VASP then calculated the cells in r²SCAN+rVV10 at one k-point, without spin. A cell counts as relaxed if no force is over 0.15 eV/Å. A learned potential proposes how the ions follow a strain or a field, and directions in which it slides are pinned. That can leave one cell's modulus a fifth too high. The moduli are Voigt's averages, an upper bound. Neighbours are counted within 1.32 times the cation's usual distance to its three nearest anions, and their means are over the cations. The mean bond length averages each kind of bond's median. The formation energy is from the elements' crystals and molecules, whose runs had their own cutoff and k-meshes, with no correction. The electrons' responses are plain r²SCAN's. The spectrum is of independent electrons on a finer mesh, with the empty bands raised by HSE06's shift. Tauc's line is fitted where α is 30,000 to 200,000 per cm, and no gap is given where it ends well below the cells' lowest transitions. The index is at 633 nm, from ε∞ in a finite field, with that spectrum's dispersion.", "check_against_measurements": {"summary": "Against measurements on dense films and bulk glasses of oxides and oxynitrides, this method's mean error, and its root-mean-square error in a change, were: density 1% low and 5% (45 cases); Young's modulus 18% low and 21% (29 cases); index 1% high and 3% (34 cases); dielectric constant κ 3% low and 37% (76 cases); Tauc gap 13% low and 23% (31 cases, and 1 with no value). Over amorphous materials of all sorts, they were 1% high and 2% for 50 bond lengths, and 1% high and 13% for 53 coordination numbers. No formation energy or thermal conductivity was compared.", "properties": {"density": {"bar": "met", "least_change_taken_as_resolved": "12%"}, "Young's modulus": {"bar": "missed, with an error in a change of 21% (23% among films), against a bar of 11% and 64% for predicting no change", "least_change_taken_as_resolved": "26%"}, "refractive index": {"bar": "missed, with an error in a change of 4.1% among films, against a bar of 3.5% and 19% for predicting no change", "least_change_taken_as_resolved": "7%"}, "dielectric constant κ": {"bar": "missed, with an error in a change of 37% (45% among films), against a bar of 15% and 90% for predicting no change", "least_change_taken_as_resolved": "57%"}, "Tauc gap": {"bar": "missed, with an error in a change of 23%, against a bar of 9% and 39% for predicting no change", "least_change_taken_as_resolved": "26%"}, "mean bond length": {"bar": "missed, with an error in a change of 2.7% among films, against a bar of 2% and 22% for predicting no change", "least_change_taken_as_resolved": "4%"}, "mean coordination number": {"bar": "missed, with an error in a change of 13% (15% among films), against a bar of 10% and 69% for predicting no change", "least_change_taken_as_resolved": "17%"}}}, "atoms_in_the_cell": {"Al": 38, "N": 10, "O": 52, "Si": 5}, "density_g_per_cm3": 3.203, "youngs_modulus_gpa": 172.26, "mean_coordination": 4.558, "mean_bond_length_angstrom": 1.823, "formation_energy_ev_per_atom": -2.842, "static_dielectric_constant": 9.668, "refractive_index": 1.752, "tauc_gap_ev": 5.056, "bulk_modulus_gpa": 144.797, "shear_modulus_gpa": 66.166, "electronic_dielectric_constant": 3.015, "hse06_gap_between_levels_at_gamma_ev": 5.046, "failures": [], "structure_from_the_learned_potential": {"cubic_cell_side_angstrom": 10.357, "positions_angstrom": {"Al": [[8.066, 5.775, 8.004], [3.08, 5.563, 3.971], [8.431, 5.134, 4.88], [0.874, 6.706, 5.707], [5.974, 0.15, 3.287], [10.348, 3.526, 4.886], [3.604, 6.494, 10.027], [9.105, 0.151, 3.427], [0.856, 9.896, 5.721], [2.313, 4.162, 9.575], [4.563, 8.061, 1.573], [4.534, 8.12, 4.771], [2.521, 9.509, 9.944], [5.029, 2.399, 1.334], [0.284, 4.913, 7.417], [7.623, 7.983, 4.315], [4.551, 9.029, 7.738], [4.445, 3.311, 8.565], [5.806, 5.288, 2.134], [7.112, 3.843, 10.014], [8.032, 1.393, 0.836], [7.178, 3.452, 6.81], [1.218, 5.696, 1.614], [3.974, 2.806, 5.738], [5.472, 10.043, 0.062], [9.912, 3.084, 1.799], [3.405, 0.141, 5.36], [7.351, 2.586, 3.794], [0.055, 7.989, 8.139], [9.72, 2.938, 9.023], [2.417, 3.011, 3.516], [1.56, 2.057, 7.445], [10.251, 8.719, 1.027], [8.788, 6.341, 2.067], [9.231, 1.664, 6.332], [7.283, 7.153, 10.351], [5.742, 5.36, 5.076], [1.866, 8.294, 3.237]], "N": [[10.19, 5.226, 5.607], [0.71, 9.071, 9.522], [6.269, 9.598, 7.242], [10.065, 1.29, 8.19], [3.791, 5.046, 8.684], [0.971, 3.647, 8.504], [3.591, 2.725, 10.104], [8.508, 3.132, 5.208], [8.624, 1.751, 2.566], [8.67, 2.96, 0.146]], "O": [[2.002, 0.409, 6.752], [5.878, 1.918, 2.846], [6.057, 8.402, 0.054], [8.992, 0.012, 0.169], [8.221, 8.224, 5.925], [9.79, 6.362, 8.138], [4.786, 1.158, 6.363], [0.533, 2.463, 6.092], [4.11, 10.017, 9.176], [10.31, 9.554, 2.572], [8.966, 7.545, 0.698], [1.0, 7.452, 1.882], [7.284, 5.396, 6.323], [3.194, 8.14, 0.422], [7.58, 9.43, 3.276], [5.048, 9.813, 1.794], [8.743, 4.006, 7.85], [1.968, 9.615, 4.394], [1.982, 5.69, 0.041], [8.728, 6.685, 3.804], [2.847, 4.085, 4.935], [3.718, 8.829, 6.216], [1.849, 6.094, 7.112], [6.063, 7.23, 4.584], [7.481, 1.622, 7.066], [9.922, 4.99, 1.836], [5.57, 3.651, 5.816], [3.333, 2.269, 2.145], [6.271, 1.244, 0.309], [9.672, 0.283, 5.191], [7.3, 7.379, 8.309], [7.097, 4.548, 3.675], [8.985, 9.19, 8.131], [3.246, 2.775, 7.356], [3.868, 7.456, 8.352], [1.064, 2.84, 0.776], [7.481, 5.504, 9.668], [1.852, 6.851, 4.337], [3.681, 7.8, 3.154], [0.562, 8.288, 6.463], [4.759, 5.246, 3.559], [4.697, 6.311, 1.065], [7.088, 6.402, 1.692], [2.304, 4.79, 2.597], [4.824, 9.81, 4.369], [3.125, 1.732, 4.599], [6.9, 0.918, 4.79], [6.211, 3.408, 8.49], [2.143, 0.434, 0.66], [4.246, 6.175, 5.95], [5.953, 3.88, 1.033], [0.62, 2.95, 3.364]], "Si": [[9.812, 10.287, 9.116], [3.482, 6.118, 7.405], [2.455, 1.989, 0.775], [7.608, 8.625, 7.332], [6.327, 0.687, 6.315]]}}, "structure_relaxed_by_dft": {"cubic_cell_side_angstrom": 10.349, "positions_angstrom": {"Al": [[8.067, 5.736, 7.957], [3.078, 5.712, 3.889], [8.409, 5.089, 4.823], [0.812, 6.688, 5.735], [5.987, 0.097, 3.283], [10.332, 3.523, 4.886], [3.628, 6.51, 10.03], [9.122, 0.135, 3.473], [0.869, 9.888, 5.796], [2.332, 4.165, 9.561], [4.38, 7.98, 1.766], [4.518, 8.117, 4.87], [2.528, 9.503, 9.962], [5.037, 2.398, 1.316], [0.255, 4.847, 7.408], [7.636, 7.969, 4.299], [4.583, 9.033, 7.786], [4.45, 3.32, 8.541], [5.861, 5.268, 2.164], [7.11, 3.844, 9.996], [8.029, 1.355, 0.858], [7.162, 3.441, 6.77], [1.211, 5.704, 1.574], [3.951, 2.867, 5.704], [5.5, 9.966, 0.08], [9.907, 3.074, 1.801], [3.401, 0.183, 5.358], [7.366, 2.556, 3.748], [0.061, 7.939, 8.181], [9.706, 2.902, 9.035], [2.432, 3.108, 3.495], [1.576, 2.084, 7.446], [10.227, 8.731, 1.009], [8.79, 6.33, 2.038], [9.218, 1.663, 6.34], [7.298, 7.151, 10.323], [5.696, 5.413, 5.127], [1.58, 8.352, 3.28]], "N": [[10.132, 5.205, 5.623], [0.73, 9.064, 9.519], [6.269, 9.585, 7.182], [10.01, 1.259, 8.184], [3.82, 5.064, 8.682], [0.973, 3.615, 8.524], [3.584, 2.725, 10.078], [8.486, 3.107, 5.186], [8.67, 1.711, 2.569], [8.645, 2.932, 0.158]], "O": [[2.011, 0.447, 6.787], [5.895, 1.861, 2.808], [6.281, 8.508, 10.077], [9.076, 10.333, 0.244], [8.283, 8.3, 5.866], [9.792, 6.315, 8.142], [4.784, 1.194, 6.319], [0.511, 2.497, 6.127], [4.113, 10.015, 9.212], [10.348, 9.441, 2.675], [8.981, 7.526, 0.663], [0.988, 7.449, 1.817], [7.275, 5.358, 6.264], [3.19, 8.14, 0.473], [7.609, 9.409, 3.258], [5.138, 9.602, 1.804], [8.74, 3.975, 7.834], [1.957, 9.623, 4.445], [2.0, 5.699, 0.014], [8.711, 6.653, 3.781], [2.872, 4.193, 4.897], [3.72, 8.887, 6.272], [1.838, 6.054, 7.093], [6.069, 7.256, 4.618], [7.465, 1.624, 7.038], [9.917, 4.981, 1.797], [5.549, 3.688, 5.802], [3.354, 2.315, 2.142], [6.26, 1.2, 0.34], [9.692, 0.289, 5.217], [7.257, 7.282, 8.11], [7.148, 4.484, 3.544], [8.952, 9.114, 8.192], [3.241, 2.823, 7.326], [3.81, 7.484, 8.381], [1.06, 2.826, 0.784], [7.491, 5.503, 9.639], [1.637, 6.844, 4.278], [3.589, 7.65, 3.321], [0.578, 8.278, 6.52], [4.791, 5.272, 3.571], [4.718, 6.344, 1.094], [7.091, 6.426, 1.669], [2.337, 4.834, 2.549], [4.772, 9.79, 4.33], [3.081, 1.788, 4.598], [6.898, 0.891, 4.76], [6.214, 3.402, 8.471], [2.167, 0.434, 0.704], [4.242, 6.275, 5.974], [5.942, 3.887, 1.01], [0.631, 2.997, 3.363]], "Si": [[9.803, 10.248, 9.116], [3.455, 6.14, 7.424], [2.463, 2.001, 0.783], [7.607, 8.601, 7.279], [6.315, 0.685, 6.284]]}}, "run_times": ["melt and quench on the learned potential PET-MAD-S 1.6 (with VASP's single points, to correct its pressure), 6 runs (98 to 105 atoms): 2,813 to 9,979 s each on 4 vCPUs (AMD EPYC, Intel Xeon).", "r²SCAN+rVV10 relaxation in VASP, 6 runs (98 to 105 atoms): 160 to 846 s each on 16 vCPUs (AMD EPYC, Intel Xeon).", "r²SCAN response to a field in VASP, 4 runs (98 to 105 atoms): 374 to 726 s each on 16 vCPUs (AMD EPYC, Intel Xeon).", "r²SCAN+rVV10 force constants in VASP, 4 runs (98 to 105 atoms): 400 to 557 s each on 16 vCPUs (AMD EPYC, Intel Xeon).", "r²SCAN+rVV10 elastic constants in VASP, 6 runs (98 to 105 atoms): 520 to 1,015 s each on 16 vCPUs (AMD EPYC, Intel Xeon).", "HSE06 levels in VASP, 4 runs (98 to 105 atoms): 80 to 289 s each on 16 vCPUs (AMD EPYC).", "r²SCAN optical spectrum in VASP, 4 runs (98 to 105 atoms): 233 to 455 s each on 16 vCPUs (AMD EPYC, Intel Xeon)."]}